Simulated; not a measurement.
{"material": "amorphous SiO₂/largely crystalline HfO₂ with an oxide layer of 50% Gd and 50% Sm", "family": "dipole layers between amorphous silica and largely crystalline hafnia", "design": {"dopant": "Sm", "codopant": "Gd", "share": 50}, "added_cations_1e14_per_cm2": {"Gd": 3.63, "Sm": 3.63}, "method": "Learned potentials made this structure. NEP89 quenched the two films, and PET-MAD relaxed them, and then, with every mass set to 25 u, melted the middle of the stack at 5000 K, held it at 3200 K for 4.5 ps, cooled it to 1400 K in 9 ps and then to 100 K, and relaxed it. r²SCAN in VASP at 420 eV (PAW, Γ point, dipole correction) then relaxed it for up to 12 steps, towards 0.12 eV/Å. Atoms tagged 0 stayed where the potentials put them, and those tagged 2 moved as one body. A threshold shift is the vacuum step of a blank, which is the same stack with a layer of HfO₂, less this stack's. The learned potential is poor for open 4f shells, so it melted Y in place of Gd, and only the DFT relaxation tells the two apart. There Gd is trivalent, with its 4f electrons held in the core, so their levels are left out of the gap. The learned potential is poor for open 4f shells, so it melted Y in place of Sm, and only the DFT relaxation tells the two apart. There Sm is trivalent, with its 4f electrons held in the core, so their levels are left out of the gap. Our DFT code has no PAW file of Eu, Gd or Yb with 4f in the core, so VASP calculated these cells. The undoped ones are our DFT code's.", "check_against_measurements": "This method missed its check: for six elements, differences between mean shifts were 0.32 V off, where 0.25 was allowed and predicting no change gives 0.44. That supports a large change's direction, and not its size. The other quantities are unchecked. Measured with Gd alone, in other stacks: about −0.35 V from a cap of unknown dose, though +0.11 V without the gate's silicon overlayer (Caraveo-Frescas et al., Applied Physics Letters, 2012). No measured shift was compared for Sm.", "limits": "There is no silicon channel, gate metal or fixed charge, and the layer was put at the interface by hand. The potentials have no explicit long-range electrostatics. PET-MAD's energies favour large dipoles more than r²SCAN's do, so it probably exaggerates differences between layers. The slab's free faces can set its gap. The melt's height is fixed by an assumed volume for each oxide, which the added thickness mostly repeats.", "note": "This is one small glass. Its step scatters from glass to glass by 0.6 to 1.2 V, depending on the layer, so only the mean of many is a prediction. A state's shares are of its weight inside VASP's PAW spheres, and another division would give other shares.", "caution": "Some of these results are doubtful; see the notes after them.", "zero_of_the_shifts": "The blank only adds HfO₂ to HfO₂, which should shift nothing, yet its vacuum step lies 0.26 ± 0.05 V from that of the stack with no layer, for an unknown cause. So the zero of these shifts is unsure by about that much, and those from the blank were mostly more negative than the measured ones.", "threshold_shift_of_all_cells_V": {"mean": -0.564, "standard_error": 0.083, "cells": 127, "mean_from_the_stack_with_no_layer": -0.296}, "r2SCAN": {"vacuum_step_hafnia_less_silica_eV": 0.809, "slab_gap_eV": 2.421, "highest_filled_state_shares": {"O": 0.93, "Si": 0.0, "Hf": 0.07, "Sm": 0.0, "Gd": 0.0}, "lowest_empty_state_shares": {"O": 0.61, "Si": 0.36, "Hf": 0.0, "Sm": 0.03, "Gd": 0.0}, "threshold_shift_V": -2.484, "largest_force_left_eV_per_angstrom": 0.151, "dopants": {"Gd": {"effective_coordination_number": 5.03, "oxygen_bond_angstrom": 2.292, "share_of_its_oxygens_on_Si": 0.4, "share_of_its_oxygens_on_Hf": 0.53}, "Sm": {"effective_coordination_number": 5.67, "oxygen_bond_angstrom": 2.346, "share_of_its_oxygens_on_Si": 0.33, "share_of_its_oxygens_on_Hf": 0.62}}, "Si_O_Si_bridges": 42, "oxygens_on_one_Si": 11, "O_O_bonds": 0}, "structure_from_the_learned_potentials": {"cell_angstrom": [10.5, 10.5, 29.0], "elements": "O O O Si O O O Si Si Si O O O O Si O O O O O O O O O O Si Si O O O Si Si O Si O O Si O O O Si Si Si O Si O O Si O O O O O O O O Si O Si O O Si Si O Si O Si Si O Si O O O Hf O O Hf O O Hf O O O Hf O O Hf Hf Hf O O Hf Hf O O O Hf Hf O O O O O O O Hf O Hf Hf Hf O O O O O O O Hf O O Hf O O Hf O Hf O O O Hf Hf O Hf O O O O O O O O Hf Hf O Sm O O Gd O O Gd O O O Gd O Sm Sm O Gd O Sm O O", "tags": "10011101101011011000001010011010111000100000101001110010001011000011011122122111111212222111221121222212211112121222111122112111111121211222212111111111111111111111", "positions_angstrom": [[9.677, 0.412, 12.882], [8.244, 7.063, 5.014], [1.873, 1.411, 6.833], [1.355, 6.546, 15.341], [1.25, 4.922, 15.041], [2.114, 6.064, 9.984], [1.326, 9.439, 7.102], [8.339, 6.558, 10.828], [10.098, 2.718, 9.509], [7.905, 9.722, 8.309], [6.415, 9.99, 12.292], [9.821, 8.393, 6.292], [7.316, 7.812, 11.17], [0.924, 4.358, 17.988], [4.308, 3.884, 6.222], [4.629, 1.27, 13.215], [5.256, 3.578, 10.382], [9.495, 9.501, 8.639], [7.973, 9.884, 5.099], [5.726, 4.216, 5.499], [7.394, 2.097, 5.366], [3.8, 10.243, 7.327], [2.398, 0.722, 14.57], [7.485, 3.846, 7.416], [7.811, 6.069, 9.342], [7.238, 3.66, 5.803], [0.405, 1.994, 6.582], [10.228, 3.043, 12.597], [10.013, 6.85, 11.058], [1.698, 5.361, 7.569], [5.566, 10.449, 13.642], [2.68, 9.256, 7.95], [1.016, 3.131, 10.281], [3.014, 9.136, 11.06], [9.376, 1.683, 10.506], [7.784, 0.582, 7.429], [1.443, 4.853, 6.039], [3.001, 4.612, 5.528], [4.633, 9.183, 14.103], [8.394, 4.509, 5.024], [8.338, 4.94, 8.274], [3.43, 1.327, 7.223], [1.965, 6.646, 8.508], [0.536, 7.417, 8.565], [6.285, 9.085, 10.957], [4.382, 4.26, 7.826], [9.281, 4.099, 9.296], [0.031, 8.687, 7.695], [7.431, 8.528, 7.271], [2.492, 9.54, 9.548], [2.756, 10.444, 11.981], [6.881, 9.774, 9.582], [0.649, 3.451, 5.946], [0.347, 5.81, 5.235], [4.64, 8.739, 10.888], [4.195, 2.248, 6.135], [9.213, 5.822, 5.55], [9.158, 5.789, 7.177], [2.975, 1.115, 13.136], [9.852, 1.128, 5.702], [6.533, 0.314, 14.873], [1.135, 3.466, 11.903], [8.248, 0.815, 5.875], [3.086, 7.684, 7.89], [8.273, 8.459, 5.856], [10.147, 2.132, 7.978], [1.163, 6.54, 11.245], [4.527, 3.27, 9.079], [3.798, 1.894, 8.695], [9.18, 1.758, 12.175], [2.001, 7.922, 11.638], [8.042, 5.468, 11.971], [9.173, 1.075, 21.71], [5.249, 9.912, 22.411], [7.222, 6.726, 18.134], [3.976, 2.769, 23.608], [5.448, 6.232, 22.098], [2.71, 2.69, 18.874], [9.379, 8.08, 21.126], [1.982, 4.588, 19.677], [8.797, 4.258, 18.088], [7.313, 6.746, 21.135], [5.159, 2.268, 19.933], [2.869, 7.795, 23.355], [7.744, 2.583, 16.215], [1.081, 4.445, 21.915], [5.342, 2.699, 22.068], [7.803, 1.032, 23.246], [0.411, 6.441, 21.898], [0.837, 9.384, 15.912], [4.092, 9.88, 19.764], [7.245, 0.78, 16.666], [2.629, 4.448, 23.218], [3.43, 9.75, 23.803], [8.898, 3.653, 21.305], [10.142, 1.475, 17.748], [0.01, 2.643, 22.175], [6.067, 0.453, 19.492], [6.048, 8.181, 22.9], [6.897, 6.02, 23.596], [3.835, 4.352, 21.573], [6.363, 4.418, 21.691], [5.167, 6.913, 19.766], [8.763, 9.553, 23.209], [1.174, 8.39, 22.445], [10.063, 5.933, 18.011], [0.574, 2.552, 20.182], [7.877, 8.009, 16.57], [7.395, 4.476, 16.477], [8.024, 7.654, 22.77], [0.336, 7.258, 14.239], [9.172, 2.702, 23.728], [2.056, 0.256, 17.669], [1.498, 2.778, 23.78], [1.599, 6.204, 23.659], [1.153, 0.786, 22.24], [0.536, 9.963, 19.775], [7.702, 8.015, 19.635], [6.628, 9.346, 20.687], [3.667, 7.859, 17.692], [10.26, 9.882, 21.647], [3.902, 7.822, 21.697], [7.061, 9.515, 18.126], [4.585, 3.093, 18.117], [6.186, 0.089, 23.986], [5.166, 6.378, 17.72], [6.078, 4.371, 18.003], [3.631, 5.05, 18.505], [7.424, 4.679, 14.418], [3.494, 7.918, 19.673], [9.207, 2.764, 19.306], [5.932, 7.86, 16.257], [7.935, 4.346, 23.094], [9.391, 8.101, 18.235], [6.466, 0.971, 21.682], [2.132, 6.559, 20.376], [8.829, 6.047, 16.234], [6.696, 2.785, 23.576], [9.327, 6.078, 23.106], [3.852, 0.973, 21.732], [4.054, 6.06, 23.617], [0.072, 9.999, 17.676], [2.728, 1.168, 23.379], [7.776, 1.442, 19.019], [2.367, 0.812, 19.87], [5.457, 1.182, 17.576], [7.705, 2.253, 12.481], [3.523, 4.688, 14.81], [2.387, 2.624, 12.589], [10.399, 5.72, 19.977], [5.712, 7.076, 14.257], [1.237, 5.129, 12.13], [3.575, 3.067, 16.3], [2.915, 6.987, 15.074], [9.854, 9.31, 14.288], [4.855, 5.284, 13.207], [6.459, 3.96, 12.486], [1.569, 2.465, 16.925], [8.824, 9.891, 16.232], [3.026, 9.32, 15.932], [8.046, 7.771, 14.438], [9.236, 5.725, 13.954], [0.939, 6.843, 16.876], [5.343, 5.436, 15.875]]}, "structure_after_r2SCAN": {"cell_angstrom": [10.5, 10.5, 29.0], "elements": "O O O Si O O O Si Si Si O O O O Si O O O O O O O O O O Si Si O O O Si Si O Si O O Si O O O Si Si Si O Si O O Si O O O O O O O O Si O Si O O Si Si O Si O Si Si O Si O O O Hf O O Hf O O Hf O O O Hf O O Hf Hf Hf O O Hf Hf O O O Hf Hf O O O O O O O Hf O Hf Hf Hf O O O O O O O Hf O O Hf O O Hf O Hf O O O Hf Hf O Hf O O O O O O O O Hf Hf O Sm O O Gd O O Gd O O O Gd O Sm Sm O Gd O Sm O O", "tags": "10011101101011011000001010011010111000100000101001110010001011000011011122122111111212222111221121222212211112121222111122112111111121211222212111111111111111111111", "positions_angstrom": [[9.898, 0.334, 12.681], [8.244, 7.063, 5.014], [1.873, 1.411, 6.833], [1.273, 6.465, 15.09], [1.105, 4.826, 14.802], [2.092, 6.091, 9.991], [1.326, 9.439, 7.102], [8.277, 6.498, 10.797], [10.107, 2.732, 9.489], [7.905, 9.722, 8.309], [6.39, 9.987, 12.197], [9.821, 8.393, 6.292], [7.232, 7.738, 11.149], [0.849, 4.241, 17.67], [4.308, 3.884, 6.222], [4.647, 1.287, 13.152], [5.335, 3.533, 10.311], [9.495, 9.501, 8.639], [7.973, 9.884, 5.099], [5.726, 4.216, 5.499], [7.394, 2.097, 5.366], [3.8, 10.243, 7.327], [2.32, 0.839, 14.475], [7.485, 3.846, 7.416], [7.771, 6.083, 9.276], [7.238, 3.66, 5.803], [0.405, 1.994, 6.582], [10.27, 3.016, 12.547], [9.95, 6.836, 11.027], [1.698, 5.361, 7.569], [5.548, 10.412, 13.566], [2.68, 9.256, 7.95], [1.042, 3.117, 10.223], [2.989, 9.155, 11.044], [9.359, 1.702, 10.45], [7.784, 0.582, 7.429], [1.443, 4.853, 6.039], [3.001, 4.612, 5.528], [4.547, 9.173, 13.91], [8.394, 4.509, 5.024], [8.338, 4.94, 8.274], [3.43, 1.327, 7.223], [1.965, 6.646, 8.508], [0.536, 7.417, 8.565], [6.243, 9.04, 10.913], [4.382, 4.26, 7.826], [9.317, 4.13, 9.272], [0.031, 8.687, 7.695], [7.431, 8.528, 7.271], [2.468, 9.559, 9.529], [2.762, 10.499, 11.908], [6.875, 9.732, 9.557], [0.649, 3.451, 5.946], [0.347, 5.81, 5.235], [4.599, 8.718, 10.826], [4.195, 2.248, 6.135], [9.213, 5.822, 5.55], [9.158, 5.789, 7.177], [2.985, 1.154, 13.071], [9.852, 1.128, 5.702], [6.548, 0.196, 14.764], [1.168, 3.469, 11.835], [8.248, 0.815, 5.875], [3.086, 7.684, 7.89], [8.273, 8.459, 5.856], [10.147, 2.132, 7.978], [1.111, 6.574, 11.248], [4.519, 3.265, 9.067], [3.798, 1.894, 8.695], [9.265, 1.672, 12.122], [1.955, 7.964, 11.606], [7.99, 5.299, 11.802], [9.03, 0.889, 21.4], [5.107, 9.726, 22.101], [7.103, 6.548, 17.852], [3.833, 2.583, 23.298], [5.306, 6.046, 21.788], [2.598, 2.524, 18.513], [9.244, 7.894, 20.838], [1.894, 4.397, 19.358], [8.718, 4.108, 17.842], [7.169, 6.567, 20.83], [5.009, 2.052, 19.639], [2.726, 7.609, 23.045], [7.677, 2.514, 15.942], [0.938, 4.259, 21.605], [5.2, 2.513, 21.758], [7.66, 0.846, 22.936], [0.269, 6.255, 21.588], [0.775, 9.237, 15.579], [4.07, 9.658, 19.494], [7.32, 0.717, 16.548], [2.486, 4.262, 22.908], [3.287, 9.564, 23.493], [8.757, 3.454, 20.983], [9.972, 1.216, 17.454], [-0.132, 2.457, 21.865], [5.945, 0.241, 19.217], [5.906, 7.994, 22.59], [6.755, 5.834, 23.286], [3.692, 4.166, 21.263], [6.221, 4.232, 21.381], [5.018, 6.716, 19.495], [8.62, 9.367, 22.899], [1.032, 8.204, 22.135], [9.993, 5.77, 17.738], [0.446, 2.389, 19.872], [7.746, 7.891, 16.327], [7.308, 4.386, 16.292], [7.881, 7.468, 22.46], [0.293, 7.112, 13.911], [9.029, 2.516, 23.418], [1.96, 0.006, 17.393], [1.355, 2.592, 23.47], [1.457, 6.018, 23.349], [1.01, 0.6, 21.93], [0.353, 9.764, 19.468], [7.621, 7.829, 19.364], [6.586, 9.166, 20.41], [3.547, 7.649, 17.44], [10.118, 9.696, 21.337], [3.76, 7.636, 21.387], [7.002, 9.353, 17.872], [4.502, 2.895, 17.834], [6.044, -0.097, 23.676], [5.051, 6.19, 17.487], [5.964, 4.202, 17.754], [3.538, 4.854, 18.215], [7.311, 4.64, 14.25], [3.359, 7.725, 19.405], [9.083, 2.609, 19.047], [5.799, 7.727, 16.031], [7.792, 4.16, 22.784], [9.289, 7.927, 17.941], [6.323, 0.785, 21.372], [2.01, 6.355, 20.059], [8.769, 5.907, 16.001], [6.554, 2.599, 23.266], [9.185, 5.892, 22.796], [3.71, 0.787, 21.422], [3.911, 5.874, 23.307], [-0.035, 9.764, 17.378], [2.586, 0.982, 23.069], [7.634, 1.323, 18.701], [2.245, 0.652, 19.593], [5.426, 1.017, 17.295], [7.806, 2.068, 12.547], [3.443, 4.586, 14.572], [2.454, 2.682, 12.495], [10.244, 5.572, 19.691], [5.7, 6.956, 14.004], [1.19, 5.117, 12.052], [3.565, 2.922, 16.01], [2.83, 6.873, 14.815], [9.745, 9.135, 14.015], [4.738, 5.193, 12.95], [6.357, 3.708, 12.459], [1.472, 2.23, 16.49], [8.765, 9.723, 15.996], [3.011, 9.138, 15.77], [7.927, 7.678, 14.252], [9.356, 5.319, 13.754], [0.848, 6.768, 16.61], [5.255, 5.31, 15.63]]}, "notes_on_the_results": {"known_limit": "Where our DFT code holds a lanthanide's 4f shell in the core, it uses pslibrary's PAW files with an added f projector. That projector was set by agreement with VASP, so a repeat in VASP isn't wholly independent. "}, "run_times": ["melt and quench of 2 cells with the learned potential PET-MAD, 64 runs (164 atoms): 3,923 to 6,856 s each on 4 vCPUs (AMD EPYC).", "r²SCAN relaxation in VASP, 127 runs (164 atoms): 1,276 to 7,498 s each on 16 vCPUs (AMD EPYC, Intel Xeon).", "HSE06 single point in VASP, 4 runs (164 atoms): 1,474 to 2,266 s each on 16 vCPUs (AMD EPYC)."]}